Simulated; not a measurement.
{"formula": "C7H3N2NaO6", "space_group": "P3_121", "property": "effective masses", "method": {"name": "r²SCAN+rVV10 without spin–orbit coupling or phonons, as the bare bands' conductivity masses, averaged over each edge's carriers at 300 K", "program": "The DFT code and BoltzTraP2 26.3.1"}, "notes": ["A carrier's mass is the harmonic mean over directions.", "The distance to the next band is the least at one k-point, among the states within 0.1 eV of the edge.", "A density-of-states mass gives the effective density of states at 300 K, and can lie under the conductivity mass where a band isn't parabolic.", "Values are capped at 50 mₑ. A heavier mass is only rough, and the interpolation's noise can make it far too light.", "Coordinates of k are in the reciprocal axes of the conventional cell.", "The remaining notes are on the crystal's structure and ground state.", "The gap in r²SCAN+rVV10 is typically 20 to 30% too narrow, by our tests."], "caution": "Some of these results are doubtful; see the notes after them.", "values": {"electron_mass_mₑ": 8.9, "electron_masses_by_direction_mₑ": {"in the ab plane": 16, "along c": 4.8}, "electron_density_of_states_mass_mₑ": 8.4, "effective_density_of_conduction_states_at_300_K_per_cm3": 6.1e+20, "conduction_bottom_at": "near k = (0, 0, 0.1)", "distance_to_the_next_conduction_band_eV": 0.0, "hole_mass_mₑ": "over 50", "hole_masses_by_direction_mₑ": {"in the ab plane": "over 50", "along c": 30}, "hole_density_of_states_mass_mₑ": 24, "effective_density_of_valence_states_at_300_K_per_cm3": 2.9e+21, "valence_top_at": "M", "distance_to_the_next_valence_band_eV": 0.0}, "structure": {"cell": {"a": 10.642, "c": 6.269}, "sites": [["Na", "3a", 0.1285, 0, "1/3"], ["C", "3b", 0.2, 0, "5/6"], ["C", "3b", 0.3421, 0, "5/6"], ["C", "3b", 0.6066, 0, "5/6"], ["C", "6c", 0.0723, 0.574, 0.3212], ["C", "6c", 0.0732, 0.4443, 0.325], ["O", "6c", 0.0667, 0.1801, 0.316], ["O", "6c", 0.1664, 0.8034, 0.4636], ["O", "6c", 0.1914, 0.6442, 0.6445], ["N", "6c", 0.1491, 0.6813, 0.4882], ["H", "3b", 0.708, 0, "5/6"], ["H", "6c", 0.1307, 0.4228, 0.4488]], "relaxed_in": "r²SCAN+rVV10", "starting_structure": "a measured one from the Crystallography Open Database"}, "ground_state": {"method": "r²SCAN+rVV10", "program": "dft", "energy_above_hull_meV_per_atom": 509, "magnetic_order": "none"}, "notes_on_the_results": {"notes": ["Holes, whose edge lies at M: 190 mₑ in the ab plane and 29.6 along c, with a harmonic mean of 68. Their density-of-states mass, with all bands and valleys, is 23.8 mₑ. At the edge's own wavevector, the next band lies 0.02 eV lower. Among the states within 0.1 eV of the edge, that vertical distance falls to zero."], "on_the_method": {"known_error": "We have no test on bands as narrow as its electrons' and holes', whose masses depend strongly on the functional, and whose real carriers often hop as small polarons."}}, "run_times": {"this_property": ["r²SCAN+rVV10 single point with band energies, 6 runs (57 atoms, 18 k-points): from 10 s (bands at 1 k-point) to 3.4 min (bands at 320 k-points) on 16 vCPUs (AMD EPYC), summing to 8.6 min.", "BoltzTraP2, band interpolation and Boltzmann transport (57 atoms, 11 bands, 110 irreducible k-points): 3 s on 4 vCPUs (AMD EPYC).", "Together these used 2.3 vCPU-hours."]}}